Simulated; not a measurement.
{"formula": "Zr6Bi2Sb", "space_group": "P-62m", "property": "electric field gradients and quadrupole couplings", "method": {"name": "r²SCAN", "program": "dft", "known_error": "In our tests on 74 crystals, 83 quadrupole couplings of various elements lay typically 10% from the measured ones, and within 25% four times in five, though small ones can be far off."}, "notes": ["The gradients are for atoms at rest. Vzz is the tensor's principal value of largest size. A coupling is the size of eQVzz/h, for the isotope's tabulated quadrupole moment Q (Stone, IAEA, INDC(NDS)-0833, 2021, and for Bi arXiv:2503.19488). A site's number counts its element's sites in the structure's order. The gradients are calculated with harder PAW data than usual, which can change the gradients at elements other than Bi by about a tenth.", "Spin–orbit coupling is left out, which can move the gradients at and beside Bi and Sb. In our tests it moved some heavy elements' by next to nothing, and Bi's in Bi₂Se₃ by over half."], "caution": "Some of these results are doubtful; see the notes after them.", "values": {"sites": {"Zr1": {"Vzz_1e21_V_per_m2": 1.59, "asymmetry": 0.71, "isotope": "91Zr", "quadrupole_coupling_size_MHz": 6.77, "highest_NQR_line_MHz": 1.88}, "Zr2": {"Vzz_1e21_V_per_m2": -5.73, "asymmetry": 0.76, "isotope": "91Zr", "quadrupole_coupling_size_MHz": 24.4, "highest_NQR_line_MHz": 6.71}, "Bi": {"Vzz_1e21_V_per_m2": 9.62, "asymmetry": 0.0, "Vzz_axis": "along c", "isotope": "209Bi", "quadrupole_coupling_size_MHz": 98.2, "highest_NQR_line_MHz": 16.4}, "Sb": {"Vzz_1e21_V_per_m2": -9.14, "asymmetry": 0.0, "isotope": "121Sb", "quadrupole_coupling_size_MHz": 120, "highest_NQR_line_MHz": 36.0}}}, "structure": {"cell": {"a": 7.818, "c": 4.013}, "sites": [["Zr", "3f", 0.2535, 0, 0], ["Zr", "3g", 0.6082, 0, 0.5], ["Bi", "2c", "1/3", "2/3", 0], ["Sb", "1b", 0, 0, 0.5]], "relaxed_in": "r²SCAN", "starting_structure": "a calculated one from the Alexandria database"}, "ground_state": {"method": "r²SCAN", "program": "dft", "energy_above_hull_meV_per_atom": 33, "magnetic_order": "none"}, "notes_on_the_results": {"notes": ["By Löwdin's projections, Bi's p orbital along the axis of Vzz holds 1.23 electrons, and the two across it 1.26 each on average. These counts move charge from anions to cations, so they compare only between sites with like neighbours, and to about 0.03 electron. In our tests an imbalance of under 0.2 electron followed the gradient poorly.", "At Zr1, Zr2 and Sb, a coarser mesh of k-points may change the gradient by up to a quarter, or by 0.04 × 10²¹ V/m² where it is small."]}, "run_times": {"this_property": ["r²SCAN single point with electric field gradients (9 atoms, 2,420 k-points, 800 eV cutoff): 67 s on 16 vCPUs (AMD EPYC).", "r²SCAN single point with electric field gradients (9 atoms, 1,024 k-points, 800 eV cutoff): 86 s on 4 vCPUs (AMD EPYC).", "r²SCAN single point (9 atoms, 588 k-points): 28 s on 4 vCPUs (AMD EPYC).", "Together these used 25 vCPU-minutes."]}}